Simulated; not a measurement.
{"formula": "Sn2AsP", "space_group": "R3m", "property": "band gap under pressure", "method": {"name": "r²SCAN+rVV10, from cells of slightly less and more volume with the shape and atoms relaxed, at 0 K", "program": "dft", "known_error": "In our tests of r²SCAN on nine mostly stiff crystals without moments, the gap's dE/d ln V was on average 1.0 eV from the measured one and its dE/dP 7 meV per GPa, though a soft crystal's error per GPa can be many times that."}, "notes": ["Its molecules, chains or layers are only weakly bound to one another, so the modulus, and any slope per GPa, is rough.", "The slopes leave out spin–orbit coupling, which can change them."], "caution": "Some of these results are doubtful; see the notes after them.", "structure": {"cell": {"a": 4, "c": 27.338}, "sites": [["Sn", "3a", 0, 0, 0], ["Sn", "3a", 0, 0, 0.4716], ["As", "3a", 0, 0, 0.6219], ["P", "3a", 0, 0, 0.0917]], "relaxed_in": "r²SCAN+rVV10", "starting_structure": "a calculated one from the Alexandria database"}, "values": {"gap_slope_with_pressure_meV_per_GPa": null, "gap_slope_with_log_volume_eV": null, "least_direct_gap_slope_with_log_volume_eV": 1.87, "hydrostatic_bulk_modulus_GPa": 17.6}, "ground_state": {"method": "r²SCAN+rVV10", "program": "dft", "energy_above_hull_meV_per_atom": 96, "band_gap_eV": 0.66, "band_gap_with_spin_orbit_eV": 0.63, "magnetic_order": "none"}, "notes_on_the_results": {"notes": ["With 2% less and more volume (steps of 0.02 in ln V), and the shape and atoms relaxed, the pressure changes by +0.40 and −0.30 GPa, which is a bulk modulus of 17.6 GPa. Each 1% of volume changes a by 0.14% and c by 0.71%.", "The r²SCAN+rVV10 gap changes by −126 meV when squeezed and by +113 meV when stretched. Those make no single slope. The squeezed side alone gives a dE/d ln V of 6.28 eV and the stretched side 5.63, and neither counts as a result.", "The least direct gap changes by −42 meV when squeezed and by +33 meV when stretched, so its dE/d ln V is 1.87 eV and its dE/dP is −106.3 meV per GPa.", "In this method a strain lowers the structure's energy, so it is mechanically unstable, and these results are for it with its symmetry kept.", "The remaining notes are on the crystal's structure and ground state.", "At its size, the gap in r²SCAN+rVV10 is typically 20 to 40% too narrow, by our tests, and can be under half the real one."]}, "run_times": {"this_property": ["r²SCAN+rVV10 relaxation in a fixed cell, 7 runs (4 atoms, 392 k-points): from 10 s (1 step) to 25 s (4 steps) on 4 vCPUs (Intel Xeon), summing to 2.4 min.", "r²SCAN+rVV10 single point with band energies, 3 runs (4 atoms, 242 k-points): from 11 s (bands at 29 k-points) to 12 s (bands at 40 k-points) on 4 vCPUs (Intel Xeon), summing to 34 s.", "Together these used 12 vCPU-minutes."]}}